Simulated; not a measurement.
{"formula": "Rb2PtBr4", "space_group": "I4/mmm", "property": "relaxed structure and formation energy", "method": {"name": "r²SCAN+rVV10", "program": "our DFT code"}, "notes": ["A learned potential took the relaxation's first steps, and DFT finished it. No distortion of lower symmetry was looked for, except any that an order of spins or orbitals brings, so the crystal may be unstable against one.", "The values with spin–orbit coupling rest on a further run, with no atom moved. All the others leave it out. In our tests on six compounds, our DFT code and VASP differed by 0.01 eV per atom on average in the coupling's effect on the formation energy.", "The hull is built from a list of measured and predicted phases of these elements, in the same method. Most of those were relaxed by a learned potential and then loosely by DFT, which in a few left the potential's cell as it was.", "In our tests the cohesive energies of 22 transition metals missed by 0.4 eV per atom on average, and a compound carries its elements' errors in proportion.", "The formation energy is relative to bcc Rb, fcc Pt and solid Br₂.", "In our tests on compounds of Rh, Ir, Pd, Pt or Au with oxygen or a halogen, the gap in r²SCAN+rVV10 was typically 30 to 50% narrower than HSE06's, which may itself be too wide.", "With spin–orbit coupling a gap in r²SCAN+rVV10 is usually too narrow, so it needn't be nearer the real one than the gap without."], "structure": {"cell": {"a": 7.441, "c": 9.056}, "sites": [["Rb", "4d", 0, 0.5, 0.25], ["Pt", "2a", 0, 0, 0], ["Br", "8h", 0.233, 0.233, 0]], "relaxed_in": "r²SCAN+rVV10", "before_relaxation": {"source": "a calculated one from the Alexandria database", "space_group": "I4/mmm", "cell": {"a": 7.691, "c": 9.387}, "sites": [["Rb", "4d", 0, 0.5, 0.25], ["Pt", "2a", 0, 0, 0], ["Br", "8h", 0.227, 0.227, 0]]}}, "values": {"formation_energy_eV_per_atom": -1.282, "energy_above_hull_meV_per_atom": 48, "cohesive_energy_eV_per_atom": 3.24, "band_gap_eV": 1.94, "gap_is_direct": false, "least_direct_gap_eV": 1.96, "density_g_per_cm3": 4.54, "volume_Å3_per_atom": 35.81, "magnetic_order": "none", "formation_energy_with_spin_orbit_eV_per_atom": -1.268, "band_gap_with_spin_orbit_eV": 1.7, "least_direct_gap_with_spin_orbit_eV": 1.72, "dimensions_of_bonding": 3, "is_polar": false, "nearest_neighbours_Å": {"Pt–Br": 2.45, "Rb–Br": 3.48}, "neighbours": {"Rb": "8 Br at 3.48 Å [distorted RbBr₈ cube]", "Pt": "4 Br at 2.45 Å [PtBr₄ square]", "Br": "1 Pt at 2.45 Å and 4 Rb at 3.48 Å"}, "lowest_mixture_of_other_formulas": [{"formula": "Rb2PtBr6", "space_group": "Fm-3m", "share_of_atoms": 0.643, "formation_energy_eV_per_atom": -1.187, "structure_is_by_analogy": true}, {"formula": "RbBr", "space_group": "Pm-3m", "share_of_atoms": 0.286, "formation_energy_eV_per_atom": -1.985, "structure_is_from": "the Materials Project"}, {"formula": "Pt", "share_of_atoms": 0.071}], "energy_above_that_mixture_meV_per_atom": 48}, "notes_on_the_results": {"notes": ["The RbBr in the mixture lies 3 meV per atom below its usual form, which is in space group Fm-3m (COD 9009737).", "Another structure of this formula, one built by analogy in space group P4/mmm, lies 1 meV per atom below the crystal, which counts as a tie, and has nearly the same volume.", "No moments survive from a start with parallel spins.", "The band gap is indirect, from the zone-boundary point k = (0.5, 0.5, 0) to the zone-boundary point k = (0.5, 0.5, 0.5). The least direct gap lies at the zone-boundary point k = (0.5, 0.5, 0). Here k is in the reciprocal axes of the conventional cell."], "on_the_method": {"known_error": "On compounds with a large volume per atom in our tests, it missed measured formation enthalpies by 0.06 eV per atom and volumes by 1.7% on average. Its competing phases and elements may have used any of our builds. Put on one zero, their energies agreed within 0.13 meV per atom in nine of ten, but about one magnetic run in fifty ended in another state."}}, "run_times": {"relaxation_and_ground_state": ["The learned potential PET-MAD, first guess at the structure, which DFT may not use (7 atoms): 11 s on 4 vCPUs (AMD EPYC).", "Our DFT code, r²SCAN+rVV10 single point, 2 runs (7 atoms): 6 s (3×3×3 k-mesh) and 11 s (45 k-points, spin-polarised) on 4 vCPUs (Intel Xeon).", "Our DFT code, r²SCAN+rVV10 relaxation (7 atoms, 45 k-points, 6 steps): 16 s on 4 vCPUs (Intel Xeon).", "Our DFT code, r²SCAN+rVV10 relaxation (7 atoms, 144 k-points, 2 steps): 8 s on 16 vCPUs (Intel Xeon).", "Our DFT code, r²SCAN+rVV10 single point with band energies, 2 runs (7 atoms, 45 k-points): 11 s (bands at 16 k-points) and 15 s (bands at 37 k-points) on 4 vCPUs (Intel Xeon).", "Our DFT code, r²SCAN+rVV10+SOC single point with band energies, 2 runs (7 atoms, 3×3×3 k-mesh): 4 s (with a search for the band edges over many further k-points) and 7 s (bands at 10 k-points) on 16 vCPUs (AMD EPYC).", "Together these used 9.7 vCPU-minutes."]}}